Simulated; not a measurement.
{"formula": "Sn4TeSe3", "space_group": "Pm", "property": "surface energy and work function", "of": {"face": "(1 0 -1)", "terminations": ["Sn, with SnSe2 at 0.17 Å beneath it as cut", "TeSe, with 2 Sn at 0.15 Å beneath it as cut"]}, "method": {"name": "r²SCAN+rVV10 on a slab", "program": "dft", "known_error": "In our r²SCAN tests, work functions were 0.2 eV too low on average and up to 0.7 (37 faces of 16 crystals), and five elements' mean surface energies within 21% of measurement; compounds' are untested."}, "notes": ["The surface stress is rough: in our test on one face of a metal, it went from 0.8 to 1.9 N/m with the mesh and the thickness.", "The cut breaks 8.1 Sn–Se (2.92 to 3.28 Å) and 2.7 Sn–Te (3.05 Å) bonds per nm², for the two new faces together.", "The slab's two sides differ, so its energy and stress are their means, and any pair of numbers is in the order of the terminations.", "The slab is bare and stoichiometric. A learned potential (PET-OMat) chose its cut and starting positions, from which r²SCAN+rVV10 relaxed it, with its middle held. A reconstruction may have been missed, and no other thickness was tried.", "The values leave out spin–orbit coupling."], "caution": "Some of these results are doubtful; see the notes after them.", "values": {"mean_surface_energy_J_per_m2": 0.3, "work_function_eV": null, "mean_tensile_surface_stress_averaged_over_directions_N_per_m": -0.3, "outer_atoms_move_out_from_slab_middle_A": [{"Sn": -0.07}, {"Se": -0.12, "Te": 0.07}]}, "structure": {"cell": {"a": 7.427, "b": 4.283, "c": 7.551, "beta": 109.25}, "sites": [["Sn", "1a", 0, 0, 0], ["Sn", "1a", 0.4896, 0, 0.5107], ["Sn", "1b", 0.0229, 0.5, 0.5196], ["Sn", "1b", 0.5017, 0.5, 0.9975], ["Te", "1a", 0.7572, 0, 0.2783], ["Se", "1a", 0.2581, 0, 0.7799], ["Se", "1b", 0.2596, 0.5, 0.2904], ["Se", "1b", 0.7598, 0.5, 0.7889]], "relaxed_in": "r²SCAN+rVV10", "starting_structure": "a calculated one from the Alexandria database", "slab": {"atoms": 24, "thickness_A": 18.3, "surface_cell": {"a": 4.28, "b": 8.67, "gamma": 90.0}}}, "ground_state": {"method": "r²SCAN+rVV10", "program": "dft", "energy_above_hull_meV_per_atom": 41, "magnetic_order": "none"}, "notes_on_the_results": {"notes": ["The crystal has next to no gap, but the slab has one of 0.24 eV, and its Fermi level is taken at the middle of that. So its levels are unreliable, and aren't given as values.", "The atoms of so soft a crystal can stay where the learned potential left them, with forces under the limit, so the outer atoms' moves are unsure.", "Another cut of this face gives 0.34 J/m², as the mean of its two sides.", "The remaining notes are on the crystal's structure and ground state.", "Another structure of this formula, one from the Materials Project in space group Pm too but with its atoms arranged differently, lies 27 meV per atom below the crystal.", "The ground state's bands, in r²SCAN+rVV10, touch or overlap only slightly, and that functional can close a real gap."]}, "run_times": {"this_property": ["The learned potential PET-OMat, first guess at the structure, which DFT may not use (8 atoms): 9 s on 4 vCPUs (AMD EPYC).", "The learned potential PET-OMat, screening and relaxations of candidate slabs, 3 runs (at most 128 atoms): from 53 s (1 face) to 2.8 min (13 faces) on 16 vCPUs (AMD EPYC), summing to 4.6 min.", "r²SCAN+rVV10 relaxation in a fixed cell, 7 runs (cell with vacuum): from 24 s (16 atoms, 45 k-points, 6 steps) to 68 s (32 atoms, 25 k-points, 5 steps) on 16 vCPUs, summing to 5.6 min.", "r²SCAN+rVV10 single point, 11 runs: from 22 s (8 atoms, 1,001 k-points) to 92 s (24 atoms, 91 k-points, cell with vacuum) on 16 vCPUs, summing to 8.0 min.", "r²SCAN+rVV10 single point with band energies, 7 runs (cell with vacuum): from 34 s (16 atoms, 104 k-points, bands at 26 k-points) to 2.0 min (32 atoms, 56 k-points, bands at 16 k-points) on 16 vCPUs, summing to 7.5 min.", "Together these used 6.9 vCPU-hours.", "These runs were for 7 cuts of its faces together."]}}